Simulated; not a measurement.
{"material": "amorphous SiO₂/largely crystalline HfO₂ with an oxide layer of 50% Gd and 50% Yb", "family": "dipole layers between amorphous silica and largely crystalline hafnia", "design": {"dopant": "Gd", "codopant": "Yb", "share": 50}, "added_cations_1e14_per_cm2": {"Gd": 3.63, "Yb": 3.63}, "method": "Learned potentials made this structure. NEP89 quenched the two films, and PET-MAD relaxed them, and then, with every mass set to 25 u, melted the middle of the stack at 5000 K, held it at 3200 K for 4.5 ps, cooled it to 1400 K in 9 ps and then to 100 K, and relaxed it. r²SCAN in VASP at 420 eV (PAW, Γ point, dipole correction) then relaxed it for up to 12 steps, towards 0.12 eV/Å. Atoms tagged 0 stayed where the potentials put them, and those tagged 2 moved as one body. A threshold shift is the vacuum step of a blank, which is the same stack with a layer of HfO₂, less this stack's. The learned potential is poor for open 4f shells, so it melted Y in place of Gd, and only the DFT relaxation tells the two apart. There Gd is trivalent, with its 4f electrons held in the core, so their levels are left out of the gap. The learned potential is poor for open 4f shells, so it melted Lu in place of Yb, and only the DFT relaxation tells the two apart. There Yb is trivalent, with its 4f electrons held in the core, so their levels are left out of the gap. Our DFT code has no PAW file of Eu, Gd or Yb with 4f in the core, so VASP calculated these cells. The undoped ones are our DFT code's.", "check_against_measurements": "This method missed its check: for six elements, differences between mean shifts were 0.32 V off, where 0.25 was allowed and predicting no change gives 0.44. That supports a large change's direction, and not its size. The other quantities are unchecked. Measured with Gd alone, in other stacks: about −0.35 V from a cap of unknown dose, though +0.11 V without the gate's silicon overlayer (Caraveo-Frescas et al., Applied Physics Letters, 2012). No measured shift was compared for Yb.", "limits": "There is no silicon channel, gate metal or fixed charge, and the layer was put at the interface by hand. The potentials have no explicit long-range electrostatics. PET-MAD's energies favour large dipoles more than r²SCAN's do, so it probably exaggerates differences between layers. The slab's free faces can set its gap. The melt's height is fixed by an assumed volume for each oxide, which the added thickness mostly repeats.", "note": "This is one small glass. Its step scatters from glass to glass by 0.6 to 1.2 V, depending on the layer, so only the mean of many is a prediction. A state's shares are of its weight inside VASP's PAW spheres, and another division would give other shares.", "zero_of_the_shifts": "The blank only adds HfO₂ to HfO₂, which should shift nothing, yet its vacuum step lies 0.26 ± 0.05 V from that of the stack with no layer, for an unknown cause. So the zero of these shifts is unsure by about that much, and those from the blank were mostly more negative than the measured ones.", "threshold_shift_of_all_cells_V": {"mean": -0.424, "standard_error": 0.083, "cells": 128, "mean_from_the_stack_with_no_layer": -0.159}, "r2SCAN": {"vacuum_step_hafnia_less_silica_eV": -1.813, "slab_gap_eV": 4.031, "highest_filled_state_shares": {"O": 0.97, "Si": 0.0, "Hf": 0.0, "Yb": 0.0, "Gd": 0.02}, "lowest_empty_state_shares": {"O": 0.25, "Si": 0.03, "Hf": 0.2, "Yb": 0.25, "Gd": 0.27}, "threshold_shift_V": -0.131, "largest_force_left_eV_per_angstrom": 0.264, "dopants": {"Gd": {"effective_coordination_number": 4.97, "oxygen_bond_angstrom": 2.249, "share_of_its_oxygens_on_Si": 0.5, "share_of_its_oxygens_on_Hf": 0.55}, "Yb": {"effective_coordination_number": 4.67, "oxygen_bond_angstrom": 2.16, "share_of_its_oxygens_on_Si": 0.5, "share_of_its_oxygens_on_Hf": 0.57}}, "Si_O_Si_bridges": 39, "oxygens_on_one_Si": 18, "O_O_bonds": 0}, "structure_from_the_learned_potentials": {"cell_angstrom": [10.5, 10.5, 29.0], "elements": "O O O O O Si Si O Si Si Si Si O O O O O O Si O O O Si O Si Si O Si Si O O O O O O Si O O O O Si O O O O Si Si Si O O O Si Si Si O O O O O O O Si O O O Si O O Si Si O O Hf Hf O Hf Hf O Hf O O O O O Hf O O O O Hf O O Hf Hf Hf Hf Hf O Hf O O Hf Hf O O O O O O O O Hf O O Hf O Hf O O O O O Hf O O Hf O O O O O Hf O O O O Hf O Hf O O O Hf O Yb O O O Gd O Gd Yb Gd O O Yb Gd O O O O Yb O O", "tags": "11100010101011010011110001001100010111001110101101010011110111000111000021212112221112111112212111112221211122222222222121111112212221112112122211111111111111111111", "positions_angstrom": [[7.516, 0.483, 9.944], [4.254, 8.99, 10.792], [7.97, 4.539, 13.702], [3.056, 2.138, 5.166], [9.836, 2.84, 7.459], [6.588, 8.017, 8.416], [9.331, 8.935, 11.785], [6.633, 6.939, 7.212], [3.07, 9.789, 9.976], [5.746, 5.693, 6.724], [5.105, 3.523, 11.18], [9.728, 3.36, 5.905], [8.336, 7.686, 11.56], [3.897, 2.736, 11.913], [7.892, 8.933, 8.261], [0.039, 4.391, 10.605], [4.562, 0.267, 6.334], [6.863, 2.815, 7.399], [7.073, 6.756, 11.236], [5.917, 10.347, 15.994], [6.494, 3.077, 12.04], [6.364, 7.196, 9.826], [1.737, 2.535, 6.0], [1.404, 1.349, 7.076], [3.181, 6.99, 6.579], [1.173, 5.261, 9.836], [0.522, 5.616, 8.408], [4.098, 9.515, 7.2], [5.689, 5.08, 19.007], [1.717, 9.184, 10.628], [2.936, 9.624, 8.352], [5.341, 8.984, 8.089], [10.031, 4.957, 6.03], [8.995, 2.804, 11.738], [1.696, 6.51, 6.178], [10.483, 2.826, 10.922], [3.011, 0.906, 10.277], [2.804, 7.606, 12.539], [3.284, 7.019, 8.214], [5.412, 4.876, 8.085], [2.883, 0.599, 14.411], [0.189, 1.857, 9.639], [5.044, 5.085, 11.229], [1.871, 3.975, 6.769], [6.061, 7.131, 12.477], [6.883, 3.196, 5.804], [2.684, 1.69, 11.647], [1.507, 7.951, 11.647], [3.531, 8.483, 6.078], [5.662, 2.45, 16.432], [0.426, 2.668, 5.044], [7.883, 3.999, 12.186], [5.512, 3.273, 8.199], [0.095, 1.511, 8.032], [1.357, 6.657, 10.678], [8.698, 10.002, 12.846], [2.627, 4.638, 9.836], [0.162, 8.297, 12.462], [6.562, 4.777, 5.675], [5.657, 1.744, 19.909], [7.733, 5.26, 11.19], [8.594, 10.131, 9.116], [9.449, 0.382, 7.934], [4.343, 6.039, 5.999], [8.344, 2.953, 5.197], [5.653, 1.272, 15.291], [5.441, 2.846, 9.743], [9.578, 9.541, 10.304], [0.892, 5.282, 6.87], [4.426, 1.811, 5.957], [4.299, 2.592, 7.38], [5.72, 2.302, 5.109], [7.405, 1.722, 23.526], [0.434, 2.647, 19.932], [2.152, 0.578, 23.945], [9.184, 5.098, 18.256], [3.905, 1.729, 23.525], [5.617, 9.252, 20.139], [9.126, 0.1, 18.555], [2.15, 5.832, 23.953], [0.402, 2.982, 21.947], [9.152, 8.272, 23.894], [2.45, 9.409, 20.26], [2.696, 0.557, 12.801], [3.793, 2.637, 19.826], [5.657, 0.578, 23.948], [0.444, 1.309, 18.218], [4.347, 4.326, 18.344], [2.088, 1.478, 20.181], [7.45, 2.72, 19.808], [7.656, 1.537, 18.138], [0.4, 5.507, 22.138], [3.9, 6.982, 23.523], [2.054, 10.494, 18.678], [9.153, 9.64, 22.416], [2.011, 5.289, 18.154], [7.437, 8.171, 19.739], [5.69, 4.224, 20.381], [10.175, 8.158, 16.727], [3.622, 1.271, 18.239], [9.15, 5.83, 23.956], [0.402, 1.725, 23.526], [5.654, 9.643, 22.42], [7.438, 9.391, 18.189], [5.652, 5.834, 23.952], [0.296, 6.292, 17.554], [4.2, 1.593, 14.632], [2.227, 4.039, 20.124], [7.405, 0.257, 22.128], [5.652, 3.02, 23.9], [9.153, 3.017, 23.908], [2.152, 9.646, 22.417], [2.149, 8.273, 23.889], [0.402, 8.233, 21.936], [7.403, 6.979, 23.525], [0.402, 0.26, 22.13], [9.152, 4.389, 22.433], [7.412, 2.98, 21.947], [5.649, 8.274, 23.895], [5.628, 6.684, 19.256], [3.903, 8.234, 21.937], [7.066, 4.43, 18.337], [3.324, 8.038, 16.078], [2.207, 3.802, 16.603], [9.192, 3.948, 16.529], [4.57, 8.616, 12.991], [8.49, 6.919, 18.596], [7.407, 8.229, 21.938], [3.901, 5.506, 22.14], [3.604, 9.011, 17.887], [3.906, 0.26, 22.132], [5.652, 4.394, 22.43], [2.154, 3.02, 23.9], [9.18, 1.604, 20.106], [9.308, 10.143, 16.408], [3.285, 6.153, 16.683], [0.401, 6.981, 23.522], [2.668, 6.604, 19.445], [3.876, 8.034, 19.827], [9.151, 0.573, 23.946], [9.06, 4.207, 20.145], [7.404, 5.506, 22.139], [2.15, 4.393, 22.429], [3.904, 2.982, 21.943], [4.224, 4.094, 16.195], [1.367, 8.185, 15.804], [0.373, 9.264, 18.252], [8.921, 9.44, 20.25], [5.698, 0.275, 18.24], [6.032, 5.03, 15.585], [3.83, 6.47, 10.127], [6.843, 6.557, 14.485], [0.531, 2.584, 16.434], [3.431, 9.582, 14.627], [8.4, 7.765, 15.383], [7.845, 9.802, 14.966], [7.143, 0.864, 11.981], [1.228, 2.399, 11.867], [7.053, 1.584, 14.452], [1.669, 1.126, 15.281], [4.946, 7.605, 14.786], [7.429, 3.479, 15.597], [5.923, 10.018, 13.118], [0.403, 3.928, 18.4]]}, "structure_after_r2SCAN": {"cell_angstrom": [10.5, 10.5, 29.0], "elements": "O O O O O Si Si O Si Si Si Si O O O O O O Si O O O Si O Si Si O Si Si O O O O O O Si O O O O Si O O O O Si Si Si O O O Si Si Si O O O O O O O Si O O O Si O O Si Si O O Hf Hf O Hf Hf O Hf O O O O O Hf O O O O Hf O O Hf Hf Hf Hf Hf O Hf O O Hf Hf O O O O O O O O Hf O O Hf O Hf O O O O O Hf O O Hf O O O O O Hf O O O O Hf O Hf O O O Hf O Yb O O O Gd O Gd Yb Gd O O Yb Gd O O O O Yb O O", "tags": "11100010101011010011110001001100010111001110101101010011110111000111000021212112221112111112212111112221211122222222222121111112212221112112122211111111111111111111", "positions_angstrom": [[7.47, 0.497, 9.86], [4.332, 8.95, 10.748], [8.052, 4.436, 13.658], [3.056, 2.138, 5.166], [9.836, 2.84, 7.459], [6.588, 8.017, 8.416], [9.42, 8.859, 11.731], [6.633, 6.939, 7.212], [3.139, 9.77, 9.962], [5.746, 5.693, 6.724], [5.145, 3.48, 11.217], [9.728, 3.36, 5.905], [8.588, 7.524, 11.36], [3.956, 2.663, 11.957], [7.892, 8.933, 8.261], [0.063, 4.35, 10.614], [4.562, 0.267, 6.334], [6.863, 2.815, 7.399], [7.24, 6.688, 11.159], [6.102, 10.065, 15.799], [6.547, 3.01, 12.036], [6.43, 7.159, 9.813], [1.737, 2.535, 6.0], [1.404, 1.349, 7.076], [3.181, 6.99, 6.579], [1.158, 5.265, 9.84], [0.522, 5.616, 8.408], [4.098, 9.515, 7.2], [5.878, 4.692, 18.76], [1.795, 9.161, 10.618], [2.936, 9.624, 8.352], [5.341, 8.984, 8.089], [10.031, 4.957, 6.03], [9.063, 2.72, 11.731], [1.696, 6.51, 6.178], [10.546, 2.785, 10.917], [3.097, 0.884, 10.262], [2.917, 7.48, 12.403], [3.284, 7.019, 8.214], [5.412, 4.876, 8.085], [3.012, 0.322, 14.338], [0.237, 1.838, 9.627], [5.062, 5.038, 11.342], [1.871, 3.975, 6.769], [6.311, 7.114, 12.434], [6.883, 3.196, 5.804], [2.746, 1.623, 11.649], [1.574, 7.917, 11.614], [3.531, 8.483, 6.078], [5.808, 2.144, 16.312], [0.426, 2.668, 5.044], [7.948, 3.908, 12.144], [5.512, 3.273, 8.199], [0.095, 1.511, 8.032], [1.251, 6.664, 10.66], [8.661, 9.794, 12.829], [2.62, 4.648, 9.871], [0.274, 8.345, 12.468], [6.562, 4.777, 5.675], [5.848, 1.39, 19.699], [7.771, 5.145, 11.116], [8.583, 10.143, 9.093], [9.449, 0.382, 7.934], [4.343, 6.039, 5.999], [8.344, 2.953, 5.197], [5.811, 1.0, 15.125], [5.445, 2.863, 9.748], [9.584, 9.62, 10.31], [0.892, 5.282, 6.87], [4.426, 1.811, 5.957], [4.299, 2.592, 7.38], [5.72, 2.302, 5.109], [7.601, 1.279, 23.296], [0.632, 2.24, 19.73], [2.348, 0.135, 23.715], [9.396, 4.755, 18.095], [4.1, 1.286, 23.295], [5.818, 8.846, 19.931], [9.325, -0.264, 18.395], [2.345, 5.389, 23.723], [0.597, 2.539, 21.717], [9.348, 7.828, 23.664], [2.654, 9.002, 20.047], [2.731, 0.443, 12.753], [3.974, 2.237, 19.609], [5.852, 0.135, 23.718], [0.632, 0.931, 18.073], [4.526, 3.95, 18.123], [2.284, 1.074, 19.991], [7.647, 2.345, 19.6], [7.871, 1.188, 17.929], [0.595, 5.064, 21.908], [4.096, 6.539, 23.293], [2.238, 10.111, 18.492], [9.348, 9.196, 22.186], [2.192, 4.905, 17.969], [7.623, 7.792, 19.518], [5.918, 3.851, 20.148], [10.339, 7.782, 16.607], [3.787, 0.892, 18.045], [9.346, 5.387, 23.726], [0.597, 1.282, 23.296], [5.849, 9.2, 22.19], [7.663, 9.01, 17.962], [5.848, 5.391, 23.722], [0.501, 5.936, 17.403], [4.308, 1.349, 14.573], [2.421, 3.619, 19.914], [7.6, -0.186, 21.898], [5.847, 2.577, 23.67], [9.349, 2.574, 23.678], [2.347, 9.202, 22.187], [2.344, 7.83, 23.659], [0.597, 7.79, 21.706], [7.598, 6.536, 23.295], [0.597, -0.183, 21.9], [9.347, 3.946, 22.203], [7.607, 2.536, 21.717], [5.844, 7.831, 23.665], [5.836, 6.3, 19.007], [4.098, 7.791, 21.707], [7.272, 4.055, 18.085], [3.439, 7.665, 15.899], [2.345, 3.417, 16.464], [9.372, 3.732, 16.346], [4.692, 8.458, 12.888], [8.704, 6.573, 18.386], [7.602, 7.786, 21.708], [4.097, 5.063, 21.91], [3.772, 8.629, 17.683], [4.101, -0.183, 21.902], [5.848, 3.951, 22.2], [2.35, 2.576, 23.67], [9.364, 1.219, 19.917], [9.573, 9.874, 16.28], [3.4, 5.78, 16.467], [0.596, 6.538, 23.292], [2.913, 6.191, 19.247], [4.075, 7.644, 19.608], [9.346, 0.13, 23.716], [9.228, 3.812, 19.957], [7.6, 5.063, 21.909], [2.345, 3.949, 22.199], [4.1, 2.539, 21.713], [4.324, 3.723, 15.957], [1.488, 7.81, 15.633], [0.55, 8.891, 18.104], [9.099, 9.038, 20.046], [5.873, -0.105, 18.051], [6.113, 4.779, 15.514], [3.891, 6.427, 10.124], [6.955, 6.332, 14.441], [0.613, 2.228, 16.272], [3.539, 9.299, 14.497], [8.549, 7.504, 15.297], [8.069, 9.559, 14.948], [7.186, 0.78, 11.946], [1.294, 2.345, 11.856], [7.229, 1.4, 14.354], [1.814, 0.724, 15.275], [5.051, 7.345, 14.642], [7.534, 3.257, 15.584], [5.812, 10.024, 13.018], [0.573, 3.566, 18.242]]}, "run_times": ["melt and quench of 2 cells with the learned potential PET-MAD, 64 runs (164 atoms): 2,868 to 4,470 s each on 4 vCPUs (AMD EPYC, Intel Xeon).", "r²SCAN relaxation in VASP, 128 runs (164 atoms): 917 to 5,126 s each on 16 vCPUs (AMD EPYC, Intel Xeon).", "HSE06 single point in VASP, 4 runs (164 atoms): 1,371 to 2,022 s each on 16 vCPUs (AMD EPYC, Intel Xeon)."]}